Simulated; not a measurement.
{"formula": "AlVO4", "space_group": "P2/c", "property": "orbital make-up of the electronic states", "method": {"name": "r²SCAN, with Löwdin's projections of the states", "program": "our DFT code", "known_error": "In our tests on 61 crystals, our DFT code and VASP agreed within 0.05 eV on a centre and 1 point on a share nine times in ten, but another choice of orbitals often changes a share by 10 to 60% of itself, and typically moves a centre by 0.1 eV, or by 0.3 for an early metal's d and 0.7 for a metal's p."}, "notes": ["Our DFT code projects the states on free atoms' orbitals, made orthogonal by Löwdin's method, and our own script averages over energy, so counts and shares are approximate.", "A shell's centre is the mean energy of the middle 80% of its filled states, over all its element's atoms, and its marks are the means around their 10% and 90% points. Its count includes its share of the bonds, so a formally empty shell has one too.", "What a shell has below the lowest energy that is counted, as in the 2s bands of N, O and F, is left out, so its count can be short.", "Energies are from the valence-band top, and states are counted down to −12 eV. A shell may have gaps between its marks, so its centre is a mean and needn't be a level. Weight in a distant band can pull a mark far out, and the centre too.", "The shares of the highest filled and the lowest empty state are means over any states that are degenerate with them. Those within 0.3 eV can differ, since a flatter band nearby can outweigh that state.", "The rest of the states lies in shells that aren't named, such as most elements' outer s, or in no orbital, as between the atoms. Most metals' empty p shells aren't projected on, so their neighbours' counts and shares take in part of that weight.", "The remaining notes are on the crystal's structure and ground state.", "The gap in r²SCAN is typically 20 to 30% too narrow, by our tests."], "caution": "The crystal's structure or ground state is in some doubt; see the notes after the results.", "structure": {"cell": {"a": 4.346, "b": 5.354, "c": 4.693, "beta": 90.03}, "sites": [["Al", "2e", 0, 0.1626, 0.25], ["V", "2f", 0.5, 0.6771, 0.25], ["O", "4g", 0.2325, 0.1203, 0.5881], ["O", "4g", 0.2721, 0.3807, 0.0736]], "relaxed_in": "r²SCAN", "starting_structure": "a guess, made by putting other elements into a known structure and scaling its cell"}, "values": {"filled_shells": {"Al 3p": {"electrons_per_atom": 0.6, "centre_eV": -4.5, "lower_mark_eV": -6.0, "upper_mark_eV": -2.1}, "V 3d": {"electrons_per_atom": 2.8, "centre_eV": -3.92, "lower_mark_eV": -6.0, "upper_mark_eV": -1.4}, "O 2p": {"electrons_per_atom": 4.9, "centre_eV": -3.01, "lower_mark_eV": -5.7, "upper_mark_eV": -0.8}}, "shares_within_0.3_eV_of_the_valence_band_top_percent": {"O 2p": 95, "V 3d": 4, "the rest": 1}, "shares_within_0.3_eV_of_the_conduction_band_bottom_percent": {"V 3d": 83, "O 2p": 13, "Al 3p": 2, "the rest": 3}, "shares_of_the_highest_filled_state_percent": {"O 2p": 99, "the rest": 1}, "shares_of_the_lowest_empty_state_percent": {"V 3d": 85, "O 2p": 10, "Al 3p": 1, "the rest": 4}}, "ground_state": {"method": "r²SCAN", "program": "our DFT code", "energy_above_hull_meV_per_atom": 63, "magnetic_order": "none"}, "notes_on_the_results": {"notes": ["The remaining notes are on the crystal's structure and ground state.", "The crystal lies 63 meV per atom above another structure of this formula, one from the Materials Project in space group P-1."]}, "run_times": {"this_property": ["Our DFT code, r²SCAN single point with density of states (12 atoms, 180 k-points, 1,716-point k-mesh for the density of states): 15 s on 16 vCPUs (AMD EPYC)."]}}